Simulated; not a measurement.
{"material": "amorphous As₄₂Ge₁₀Ga₇Te₄₁", "family": "chalcogenide glasses", "design": {"Ge": 10, "As": 42, "Sb": 0, "Si": 0, "Ga": 7, "chalcogens": {"Te": 100}}, "nominal_atomic_percent": {"As": 42, "Ge": 10, "Ga": 7, "Te": 41.0}, "method": "A learned potential (a NEP fitted to r²SCAN-D3) cooled 16 melts of about 400 atoms from 1400 K at 0.5 K/ps in LAMMPS. The melts were cooled under 0.1 GPa, which was then released. The densities and neighbours are the potential's, at 300 K, over the 16 that stayed amorphous. The mean coordination counts an atom's neighbours, which lie within 1.18 times the sum of the covalent radii. The neighbours are counted in the same way. The rest are means over small cells, which the potential quenched faster. r²SCAN-D3 in the DFT code relaxed the atoms without spin, in a cell whose volume the potential had set, and HSE06 was run on the result. A gap lies between a cell's highest filled and lowest empty levels at Γ. The gap without tail states leaves about four orbitals per hundred atoms out of each band. The formation energy is from the elements' crystals, with no correction. The quench is many orders of magnitude faster than any real melt's, and the glass has no hydrogen or pores, so a deposited film may be denser or lighter. This composition may crystallise or unmix when it is really melted. In tests r²SCAN-D3 lowered the potential's resting cells by 20 to 75 meV/atom, so the potential's structures are approximate.", "check_against_measurements": {"summary": "This method's density was compared with 44 bulk chalcogenide glasses. It was 5% low on average and 12% low at worst, and a change between any two was off by 4.4% (root mean square). Between like glasses of one series it did no better than keeping the volume of an atom constant. The error follows the composition, for a reason that is unchecked. Ge–As–Se glasses with at most 25% Ge and at least 60% Se were 6 to 10% too light and GeS₂ 12%, while selenides with 33 to 40% Ge were within 2%, glasses with Ga within about 3%, and tellurides 0 to 5% too light. The number density is the same quantity over the known mean mass, so it has the same errors. No deposited film was compared, and nor was any gap, formation energy or coordination number.", "properties": {"density": {"bar": "met", "least_change_taken_as_resolved": "13%"}, "number density": {"bar": "met", "least_change_taken_as_resolved": "13%"}}}, "density_g_per_cm3": {"mean": 5.116, "standard_error": 0.008}, "atoms_per_nm3": {"mean": 32.114, "standard_error": 0.05}, "mean_coordination": {"mean": 2.863, "standard_error": 0.004}, "formation_energy_ev_per_atom": {"mean": 0.04, "standard_error": 0.004}, "r2scan_gap_ev": {"mean": 0.47, "standard_error": 0.063}, "r2scan_gap_without_tail_states_ev": {"mean": 1.134, "standard_error": 0.035}, "hse06_gap_ev": {"mean": 0.753, "standard_error": 0.072}, "hse06_gap_without_tail_states_ev": {"mean": 1.485, "standard_error": 0.041}, "each_glass_density_g_per_cm3": [5.165, 5.113, 5.104, 5.18, 5.116, 5.142, 5.1, 5.138, 5.077, 5.123, 5.102, 5.081, 5.132, 5.101, 5.12, 5.054], "neighbours": {"As": {"As": {"number": 1.773, "distance_angstrom": 2.507}, "Ga": {"number": 0.084, "distance_angstrom": 2.504}, "Ge": {"number": 0.376, "distance_angstrom": 2.497}, "Te": {"number": 0.818, "distance_angstrom": 2.675}}, "Ga": {"As": {"number": 0.502, "distance_angstrom": 2.504}, "Ge": {"number": 0.027, "distance_angstrom": 2.501}, "Te": {"number": 3.471, "distance_angstrom": 2.651}}, "Ge": {"As": {"number": 1.581, "distance_angstrom": 2.497}, "Ga": {"number": 0.019, "distance_angstrom": 2.501}, "Ge": {"number": 0.097, "distance_angstrom": 2.528}, "Te": {"number": 2.241, "distance_angstrom": 2.659}}, "Te": {"As": {"number": 0.838, "distance_angstrom": 2.675}, "Ga": {"number": 0.593, "distance_angstrom": 2.651}, "Ge": {"number": 0.546, "distance_angstrom": 2.659}, "Te": {"number": 0.237, "distance_angstrom": 2.926}}}, "small_cells": {"asked": 6, "relaxed": 6, "with_hse06": 6, "whose_relaxation_ended_early": 0, "with_crystalline_order": 0}, "run_times": ["a learned potential's quench at 0.5 K/ps in LAMMPS, 4 melts to a run, 4 runs (400 atoms): 8,189 to 8,250 s each on 4 vCPUs (AMD EPYC).", "a learned potential's quench of 6 small cells in LAMMPS (81 atoms): 294 s on 4 vCPUs (AMD EPYC).", "r²SCAN-D3 relaxation, 6 runs (78 to 81 atoms): 189 to 409 s each on 16 vCPUs (AMD EPYC, Intel Xeon).", "r²SCAN-D3 single point, 6 runs (78 to 81 atoms): 9 to 19 s each on 16 vCPUs (AMD EPYC).", "HSE06 single point, 6 runs (78 to 81 atoms): 28 to 50 s each on 16 vCPUs (AMD EPYC)."]}